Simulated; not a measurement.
{"formula": "Ca3SiO5", "space_group": "R3m", "property": "infrared spectrum", "method": {"name": "r²SCAN, from the harmonic vibrations at Γ and the Born charges", "program": "dft", "known_error": "In our tests of r²SCAN on 200 measured infrared and Raman lines of 41 crystals, half of the frequencies were within 1.6% and nine in ten within 7%, soft ones worst, but no intensity was compared with a measurement."}, "notes": ["By symmetry, the optical modes are 20A1 + 26E, seen in both Raman and infrared spectra; and 6A2, seen in neither.", "The lines are at their harmonic, transverse frequencies. Stability away from Γ wasn't calculated. Only some are described one by one, mostly the strongest. Intensities are areas, averaged over directions and for a mole of the formula as it's written. A relative one has the largest as 100. Brackets give the direction of the field that is absorbed. Only the main shares of the kinetic energy are given. A line with no motion named may still stretch bonds.", "The remaining notes are on the crystal's structure and ground state.", "The gap in r²SCAN is typically 20 to 30% too narrow, by our tests."], "caution": "Some of these results are doubtful; see the notes after them.", "structure": {"cell": {"a": 7.119, "c": 25.142}, "sites": [["Ca", "9b", 0.1504, 0.8496, 0], ["Ca", "9b", 0.1663, 0.8337, 0.7769], ["Ca", "9b", 0.1829, 0.8171, 0.5547], ["Si", "3a", 0, 0, 0.2239], ["Si", "3a", 0, 0, 0.4379], ["Si", "3a", 0, 0, 0.6587], ["O", "3a", 0, 0, 0.059], ["O", "3a", 0, 0, 0.1595], ["O", "3a", 0, 0, 0.3721], ["O", "3a", 0, 0, 0.5928], ["O", "3a", 0, 0, 0.8294], ["O", "3a", 0, 0, 0.945], ["O", "9b", 0.1239, 0.8761, 0.6816], ["O", "9b", 0.125, 0.875, 0.4599], ["O", "9b", 0.208, 0.792, 0.9109]], "relaxed_in": "r²SCAN", "starting_structure": "a calculated one from the Materials Project"}, "values": {"infrared_active_lines": 46, "strongest_line_cm-1": 939, "its_intensity_km_per_mol": 789, "total_intensity_km_per_mol": 5907, "highest_polar_longitudinal_frequency_cm-1": 996, "lines": [{"frequency_cm-1": 68, "symmetry": "E (⊥ c)", "relative_intensity": 0, "raman_active": true, "kinetic_energy": "Ca 56%, O 44%"}, {"frequency_cm-1": 223, "symmetry": "A1 (∥ c)", "relative_intensity": 44, "raman_active": true, "kinetic_energy": "Ca 43%, O 40%, Si 17%"}, {"frequency_cm-1": 278, "symmetry": "E (⊥ c)", "relative_intensity": 38, "raman_active": true, "kinetic_energy": "Ca 65%, O 31%"}, {"frequency_cm-1": 337, "symmetry": "E (⊥ c)", "relative_intensity": 53, "raman_active": true, "kinetic_energy": "O 86%"}, {"frequency_cm-1": 445, "symmetry": "E (⊥ c)", "relative_intensity": 38, "raman_active": true, "kinetic_energy": "O 96%"}, {"frequency_cm-1": 506, "symmetry": "E (⊥ c)", "relative_intensity": 41, "raman_active": true, "kinetic_energy": "O 68%, Si 30%", "motion": "bends SiO₄ groups"}, {"frequency_cm-1": 884, "symmetry": "A1 (∥ c)", "relative_intensity": 45, "raman_active": true, "kinetic_energy": "O 68%, Si 32%", "motion": "stretches Si–O antisymmetrically"}, {"frequency_cm-1": 907, "symmetry": "E (⊥ c)", "relative_intensity": 81, "raman_active": true, "kinetic_energy": "O 57%, Si 43%", "motion": "stretches Si–O antisymmetrically"}, {"frequency_cm-1": 939, "symmetry": "E (⊥ c)", "relative_intensity": 100, "raman_active": true, "kinetic_energy": "O 59%, Si 41%", "motion": "stretches Si–O antisymmetrically"}, {"frequency_cm-1": 971, "symmetry": "A1 (∥ c)", "relative_intensity": 17, "raman_active": true, "kinetic_energy": "O 61%, Si 39%", "motion": "stretches Si–O antisymmetrically"}], "all_absorbing_lines_cm-1": [68, 120, 155, 165, 169, 177, 186, 196, 210, 217, 223, 227, 229, 242, 247, 266, 278, 285, 290, 308, 329, 337, 338, 354, 359, 374, 390, 406, 431, 445, 485, 506, 507, 529, 536, 540, 543, 813, 824, 879, 884, 906, 907, 920, 939, 971], "their_relative_intensities": [0, 0, 1, 0, 20, 2, 0, 9, 1, 5, 44, 9, 36, 0, 24, 2, 38, 6, 4, 8, 18, 53, 1, 31, 9, 3, 16, 9, 4, 38, 5, 41, 13, 1, 1, 2, 4, 23, 0, 0, 45, 5, 81, 19, 100, 17]}, "ground_state": {"method": "r²SCAN", "program": "dft", "energy_above_hull_meV_per_atom": 52, "magnetic_order": "none"}, "notes_on_the_results": {"notes": ["The second strongest line, at 907 cm⁻¹, is 81% as strong as the strongest, so a small error could make them change places.", "The Born charges, as means over directions and each element's atoms, are 2.31 for Ca, 3.02 for Si and −1.99 for O.", "The remaining notes are on the crystal's structure and ground state.", "Another structure of this formula, one from the Materials Project in space group P-1, lies 36 meV per atom below the crystal."]}, "run_times": {"this_property": ["r²SCAN DFPT Γ-point phonons, permittivity and Born charges with their ground state (27 atoms, 25 k-points, 36-point k-mesh for the field's response in a reduced basis): 21 min on 16 vCPUs (Intel Xeon)."]}}